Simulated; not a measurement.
{"material": "P6/mmm YGa₂(11-20) on Cmcm ZrTe₅(010)", "family": "joints between two conductors", "design": {"substrate": "ZrTe5", "film": "YGa2", "fit": 1}, "method": "One abrupt interface between two stoichiometric slabs in vacuum, at 0 K, with the film strained to the substrate. Indices are on the axes of each space group's standard setting. Each crystal was relaxed beforehand in r²SCAN+rVV10 in VASP. The learned potential PET-MAD ranked its faces and endings, and with D3 chose the arrangement, and but for magnetic metals and some other magnets set the film's thinning and inner displacements and each slab's far face, which DFT holds as they are. r²SCAN+rVV10 in our DFT code (PAW, 480 eV, dipole correction) relaxed up to 6 Å on each side of the interface, and the same atoms of each slab alone, for up to three pairs of endings. The values are those of the pair with the highest work of separation less the cost of its two cuts, which is the potential's less what the bare slabs gain in DFT.", "check_against_measurements": {"summary": "The works were compared with published values for 30 pairs. The 6 pairs of solid elements, whose values rest on estimated surface energies, were 0.27 J/m² off (root mean square), but the 24 of a metal on a carbide, nitride or boride, mostly measured as liquid drops and then raised by 28% (the median by which the solid metals' calculated surface energies exceed their liquids' measured surface tensions), were 1.3 J/m² too high on average, and their differences hardly beat predicting none (1.15 against 1.26 J/m²). The work functions of 41 faces, nearly all of elements, were 0.31 eV off, and 0.11 eV too low on average. Works between other compounds, and the distance, are unchecked. About a fifth of the library was added after this comparison: most of its magnets, ordered alloys and semimetals, every crystal of over 24 atoms, and those with Pr, Nd or a noble gas.", "properties": {"work of separation": {"bar": "missed, with an error in a change of 1.18 J/m², against a bar of 0.45 and 1.44 for predicting no change", "least_change_taken_as_resolved": "1.45 J/m²"}, "contact potential": {"bar": "missed, with an error in a change of 0.41 eV, against a bar of 0.30 and 0.82 for predicting no change", "least_change_taken_as_resolved": "0.45 eV"}}}, "warnings": ["Nothing tests how far the two crystals would react in time, or whether this interface could be grown. Other faces, endings or oxygen contents can give very different values."], "caution": "Some of these results are doubtful; see the notes after them.", "substrate": {"formula": "ZrTe5", "space_group": "Cmcm", "lattice_lengths_A": [4.016, 14.85, 13.684], "face": "(010)", "cells_in_the_ending": 1, "outer_planes_before_relaxing": "Te₂, ZrTe at 1.6 Å, Te₂ at 2.1 Å", "on_the_relaxed_bare_face": "each element's outermost atom lies at a depth of 0.0 Å for Te and 1.7 Å for Zr", "bare_work_function_eV": 4.51}, "film": {"formula": "YGa2", "space_group": "P6/mmm", "lattice_lengths_A": [4.164, 4.164, 4.111], "face": "(11-20)", "cells_in_the_ending": 1, "outer_planes_before_relaxing": "YGa₂, YGa₂ at 2.1 Å", "on_the_relaxed_bare_face": "each element's outermost atom lies at a depth of 0.0 Å for Ga and 0.2 Å for Y", "note": "The lattice lengths are the unstrained crystal's, and the bare levels the strained film's.", "bare_work_function_eV": 4.2}, "fit": "4 cells of YGa₂(11-20) on 2 of ZrTe₅(010), with [1-101] along [100], in 109.9 Å² and 120 atoms; the film is strained by −3.0% and −4.5% in the plane and +2.4% along its normal", "values": {"work_of_separation_J_per_m2": 0.76, "shortest_distance_across_A": 2.67, "contact_potential_eV": -0.31}, "standard_errors": {"contact_potential_eV": 0.12}, "definitions": {"work_of_separation_J_per_m2": "The energy to part the interface into two relaxed slabs, with the film still strained.", "shortest_distance_across_A": "The shortest distance between an atom of the substrate and one of the film.", "contact_potential_eV": "The film's work function less the substrate's, on the bare faces that join.", "standard_errors": "Rough allowances for tied endings, a field in a slab, charge in r²SCAN's bands or a semimetal's gap on the k-mesh. They aren't statistical, and leave out the method's own error."}, "search": ["the learned potential PET-MAD, with D3's dispersion, relaxed 32 placings, and has a work of separation of 0.90 J/m² for this one", "ZrTe₅ ends, before relaxing and in one cell of its face, in Te₂, ZrTe at 1.6 Å, Te₂ at 2.1 Å", "YGa₂ ends, before relaxing and in one cell of its face, in YGa₂, YGa₂ at 2.1 Å"], "other_endings": [], "bonding": "shortest distance across 2.67 Å (Ga–Te, the film's atom first); contacts within 1.17 times their covalent radii and 0.7 Å of both atoms' shortest: Ga–Te 4.5 per nm² at 2.67–2.82 Å, Y–Te 6.4 per nm² at 2.97–3.38 Å, Ga–Zr 0.9 per nm² at 3.19 Å, Y–Zr 0.9 per nm² at 3.70 Å", "structure": {"cell_A": [[8.032, 0.0, 0.0], [0.0, 13.684, 0.0], [0.0, 0.0, 40.32]], "symbols": "Te Te Te Zr Te Te Te Te Zr Te Te Te Te Te Te Zr Te Te Te Te Zr Te Te Te Te Te Te Zr Te Te Te Te Zr Te Te Te Te Te Te Zr Te Te Te Te Zr Te Te Te Y Ga Ga Y Ga Ga Y Ga Ga Y Ga Ga Y Ga Ga Y Ga Ga Y Ga Ga Y Ga Ga Y Ga Ga Y Ga Ga Y Ga Ga Y Ga Ga Y Ga Ga Y Ga Ga Y Ga Ga Y Ga Ga Y Ga Ga Y Ga Ga Y Ga Ga Y Ga Ga Y Ga Ga Y Ga Ga Y Ga Ga Y Ga Ga", "substrate_atoms": 48, "positions_from_the_learned_potential_A": [[2.0, 2.04, 7.28], [2.0, 4.79, 7.28], [4.01, 10.27, 8.68], [8.03, 3.42, 8.97], [2.0, 7.71, 9.37], [2.0, 12.81, 9.37], [4.01, 5.96, 10.55], [4.01, 0.89, 10.55], [2.01, 10.26, 10.91], [2.0, 3.43, 11.2], [4.02, 11.64, 12.6], [4.02, 8.88, 12.6], [0.0, 2.04, 14.66], [0.0, 4.8, 14.66], [2.05, 10.13, 16.29], [2.01, 3.41, 16.3], [8.0, 7.62, 16.88], [0.06, 12.73, 16.68], [1.98, 5.81, 18.0], [2.01, 0.92, 17.81], [4.01, 10.22, 18.52], [0.0, 3.31, 18.52], [2.0, 11.93, 19.97], [1.74, 8.59, 20.27], [6.02, 2.04, 7.28], [6.02, 4.79, 7.28], [8.03, 10.27, 8.68], [4.01, 3.42, 8.97], [6.02, 7.71, 9.37], [6.02, 12.81, 9.37], [8.03, 5.96, 10.55], [8.03, 0.89, 10.55], [6.03, 10.26, 10.91], [6.02, 3.43, 11.2], [8.03, 11.64, 12.6], [8.03, 8.88, 12.6], [4.02, 2.04, 14.66], [4.02, 4.8, 14.66], [5.99, 10.16, 16.32], [6.02, 3.4, 16.29], [3.98, 7.67, 16.97], [4.06, 12.7, 16.82], [6.02, 5.78, 18.01], [6.06, 0.89, 17.79], [0.03, 10.19, 18.4], [4.01, 3.3, 18.68], [6.54, 12.05, 20.05], [6.02, 8.61, 20.06], [4.92, 11.81, 32.75], [3.99, 0.96, 33.04], [7.85, 12.39, 33.04], [7.93, 10.1, 30.7], [6.97, 12.93, 30.73], [4.86, 0.42, 30.73], [4.92, 11.81, 28.56], [3.94, 0.97, 28.55], [7.9, 12.39, 28.55], [7.92, 10.1, 26.36], [7.02, 12.94, 26.36], [4.94, 0.41, 26.46], [4.9, 11.82, 24.36], [4.01, 1.06, 24.36], [7.89, 12.44, 24.1], [2.1, 13.62, 22.41], [7.32, 0.37, 21.76], [4.89, 0.51, 22.11], [6.93, 1.54, 32.75], [6.0, 4.38, 33.04], [1.83, 2.13, 33.04], [1.9, 13.52, 30.7], [0.95, 2.66, 30.73], [6.87, 3.84, 30.73], [6.93, 1.54, 28.56], [5.95, 4.39, 28.55], [1.87, 2.13, 28.55], [1.93, 13.51, 26.38], [0.93, 2.69, 26.43], [6.9, 3.86, 26.41], [6.96, 1.57, 24.37], [5.95, 4.32, 24.2], [1.89, 2.21, 24.26], [3.96, 3.28, 21.92], [0.98, 2.58, 21.86], [6.98, 4.04, 21.82], [0.9, 4.96, 32.75], [8.01, 7.8, 33.04], [3.84, 5.55, 33.04], [3.91, 3.25, 30.7], [2.96, 6.09, 30.73], [0.84, 7.26, 30.73], [0.9, 4.97, 28.56], [7.96, 7.81, 28.55], [3.88, 5.55, 28.55], [3.93, 3.25, 26.47], [2.88, 6.07, 26.44], [0.8, 7.23, 26.37], [0.87, 4.95, 24.29], [7.96, 7.81, 24.11], [3.82, 5.45, 24.3], [5.76, 6.64, 22.31], [2.98, 6.05, 22.03], [0.6, 6.59, 21.84], [2.91, 8.39, 32.75], [1.98, 11.22, 33.04], [5.85, 8.97, 33.04], [5.92, 6.67, 30.7], [4.97, 9.51, 30.73], [2.85, 10.69, 30.73], [2.91, 8.39, 28.56], [1.93, 11.23, 28.55], [5.89, 8.97, 28.55], [5.88, 6.68, 26.38], [4.92, 9.52, 26.41], [2.83, 10.66, 26.38], [2.85, 8.3, 24.38], [1.99, 11.16, 24.13], [5.88, 9.02, 24.22], [7.94, 10.16, 22.14], [4.37, 9.37, 22.14], [4.28, 11.73, 21.44]], "relaxed_positions_A": [[2.0, 2.04, 7.28], [2.0, 4.79, 7.28], [4.01, 10.27, 8.68], [8.03, 3.42, 8.97], [2.0, 7.71, 9.37], [2.0, 12.81, 9.37], [4.01, 5.96, 10.55], [4.01, 0.89, 10.55], [2.01, 10.26, 10.91], [2.0, 3.43, 11.2], [4.02, 11.64, 12.6], [4.02, 8.88, 12.6], [0.0, 2.04, 14.66], [0.0, 4.8, 14.66], [2.08, 10.11, 16.32], [2.0, 3.4, 16.3], [8.03, 7.6, 16.88], [0.04, 12.72, 16.67], [2.0, 5.81, 18.0], [1.99, 0.89, 17.79], [4.02, 10.21, 18.64], [0.0, 3.3, 18.54], [1.94, 11.91, 19.99], [1.79, 8.57, 20.26], [6.02, 2.04, 7.28], [6.02, 4.79, 7.28], [8.03, 10.27, 8.68], [4.01, 3.42, 8.97], [6.02, 7.71, 9.37], [6.02, 12.81, 9.37], [8.03, 5.96, 10.55], [8.03, 0.89, 10.55], [6.03, 10.26, 10.91], [6.02, 3.43, 11.2], [8.03, 11.64, 12.6], [8.03, 8.88, 12.6], [4.02, 2.04, 14.66], [4.02, 4.8, 14.66], [5.98, 10.15, 16.33], [6.03, 3.4, 16.3], [4.0, 7.68, 16.98], [4.04, 12.68, 16.84], [6.03, 5.78, 17.98], [6.05, 0.88, 17.77], [0.04, 10.17, 18.41], [4.01, 3.26, 18.64], [6.49, 12.04, 20.02], [6.07, 8.57, 20.04], [4.92, 11.82, 32.76], [3.99, 0.98, 33.06], [7.85, 12.41, 33.05], [7.93, 10.11, 30.71], [6.97, 12.94, 30.75], [4.86, 0.44, 30.74], [4.92, 11.83, 28.58], [3.94, 0.99, 28.56], [7.9, 12.41, 28.57], [7.92, 10.12, 26.42], [7.01, 12.98, 26.39], [4.92, 0.41, 26.47], [4.91, 11.86, 24.39], [4.01, 1.1, 24.36], [7.89, 12.4, 24.16], [2.11, 13.62, 22.41], [7.32, 0.14, 21.91], [4.89, 0.5, 22.09], [6.92, 1.56, 32.76], [6.0, 4.4, 33.06], [1.83, 2.15, 33.05], [1.9, 13.53, 30.71], [0.95, 2.68, 30.75], [6.87, 3.86, 30.74], [6.92, 1.56, 28.58], [5.95, 4.41, 28.56], [1.87, 2.14, 28.57], [1.93, 13.53, 26.42], [0.93, 2.71, 26.45], [6.91, 3.88, 26.44], [6.95, 1.6, 24.42], [5.96, 4.36, 24.24], [1.88, 2.2, 24.28], [3.93, 3.29, 21.99], [0.87, 2.51, 21.93], [7.0, 4.08, 21.9], [0.9, 4.98, 32.76], [8.0, 7.82, 33.06], [3.84, 5.57, 33.05], [3.91, 3.27, 30.71], [2.96, 6.1, 30.75], [0.84, 7.28, 30.74], [0.9, 4.98, 28.58], [7.96, 7.83, 28.56], [3.88, 5.56, 28.57], [3.92, 3.28, 26.48], [2.9, 6.12, 26.46], [0.8, 7.24, 26.39], [0.89, 4.97, 24.36], [7.97, 7.86, 24.14], [3.82, 5.47, 24.32], [5.75, 6.66, 22.32], [2.97, 6.09, 22.06], [0.58, 6.6, 21.87], [2.91, 8.4, 32.76], [1.98, 11.24, 33.06], [5.85, 8.99, 33.05], [5.92, 6.69, 30.71], [4.96, 9.52, 30.75], [2.85, 10.7, 30.74], [2.91, 8.4, 28.58], [1.93, 11.25, 28.56], [5.89, 8.98, 28.57], [5.88, 6.7, 26.39], [4.94, 9.55, 26.41], [2.84, 10.66, 26.41], [2.85, 8.34, 24.4], [2.0, 11.2, 24.17], [5.88, 9.06, 24.21], [7.99, 10.19, 22.11], [4.33, 9.35, 22.06], [4.25, 11.71, 21.45]], "largest_force_eV_per_A": 0.038}, "notes_on_the_results": {"warnings": ["ZrTe₅ has few states at its Fermi level, which its faces, strain or doping can therefore move, and it's calculated without spin–orbit coupling. On this k-mesh its slab shows a gap of 0.24 eV, within which that level is unsure, and the standard errors allow half of it.", "The joined cell has rearranged, moving an atom of Ga in YGa₂ by 1.8 Å, and another search could end elsewhere."]}, "run_times": ["structure search with the learned potential PET-MAD and D3 (120 atoms): 195 s on 16 vCPUs (AMD EPYC).", "r²SCAN+rVV10 relaxation of a slab in our DFT code, 3 runs (48 to 120 atoms): 74 to 405 s each on 16 vCPUs (AMD EPYC, Intel Xeon).", "r²SCAN+rVV10 single point of a slab in our DFT code (120 atoms): 458 s on 60 vCPUs (AMD EPYC).", "r²SCAN+rVV10 single point of a slab in our DFT code, 2 runs (48 to 72 atoms): 137 to 184 s each on 16 vCPUs (Intel Xeon)."]}